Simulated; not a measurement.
{"formula": "Sr3As2F", "space_group": "C2/c", "property": "effective masses", "method": {"name": "r²SCAN+rVV10 without spin–orbit coupling or phonons, as the bare bands' conductivity masses, averaged over each edge's carriers at 300 K", "program": "The DFT code and BoltzTraP2 26.3.1", "known_error": "In our tests against HSE06 with spin–orbit coupling, r²SCAN's mean masses were 8% off for the electrons of 12 semiconductors and 13% off for the holes of nine, which were mostly too light."}, "notes": ["A carrier's mass is the harmonic mean over directions.", "The distance to the next band is the least at one k-point, among the states within 0.1 eV of the edge.", "Coordinates of k are in the reciprocal axes of the conventional cell.", "The remaining notes are on the crystal's structure and ground state.", "The gap in r²SCAN+rVV10 is typically 20 to 30% too narrow, by our tests."], "structure": {"cell": {"a": 6.372, "b": 14.42, "c": 14.67, "beta": 99.73}, "sites": [["Sr", "4e", 0, -0.0004, 0.25], ["Sr", "4e", 0, 0.6099, 0.25], ["Sr", "8f", 0.181, 0.3146, 0.3735], ["Sr", "8f", 0.2404, 0.0882, 0.0174], ["As", "8f", 0.1535, 0.1972, 0.8199], ["As", "8f", 0.2391, 0.105, 0.425], ["F", "8f", 0.2139, 0.4942, 0.3393]], "relaxed_in": "r²SCAN+rVV10", "starting_structure": "a calculated one from the Alexandria database"}, "values": {"electron_mass_mₑ": 1.5, "electron_masses_by_direction_mₑ": {"at 9° from [101]": 0.63, "at 24° from a": 2.6, "along b": 15}, "electron_density_of_states_mass_mₑ": 3.2, "effective_density_of_conduction_states_at_300_K_per_cm3": 1.4e+20, "conduction_bottom_at": "near k = (0.47, 0, −0.47)", "distance_to_the_next_conduction_band_eV": 0.25, "hole_mass_mₑ": 1.3, "hole_masses_by_direction_mₑ": {"along b": 0.77, "at 31° from the normal to the bc plane": 1.2, "at 10° from [10−1]": 7.5}, "hole_density_of_states_mass_mₑ": 2.1, "effective_density_of_valence_states_at_300_K_per_cm3": 7.8e+19, "valence_top_at": "Γ", "distance_to_the_next_valence_band_eV": 0.0}, "ground_state": {"method": "r²SCAN+rVV10", "program": "dft", "energy_above_hull_meV_per_atom": 82, "magnetic_order": "none"}, "run_times": {"this_property": ["r²SCAN+rVV10 single point with band energies, 6 runs (24 atoms, 16 k-points): from 18 s (bands at 19 k-points) to 90 s (bands at 228 k-points) on 16 vCPUs, summing to 4.4 min.", "r²SCAN+rVV10 single point with band energies (24 atoms, 16 k-points, bands at 1 k-point): 26 s on 4 vCPUs (Intel Xeon).", "BoltzTraP2, band interpolation and Boltzmann transport (24 atoms, 8 bands, 507 irreducible k-points): 14 s on 4 vCPUs (AMD EPYC).", "Together these used 73 vCPU-minutes."]}}